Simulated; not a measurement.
{"formula": "Ba3V2O7", "space_group": "I4/mmm", "property": "a calculation that gave no result", "of": {"calculation": "a search for hops corrected in HSE06", "settings": {"ion": "O", "by": "vacancy", "directions": 1}}, "method": {"name": "a search for hops corrected in HSE06, for the crystal as relaxed in r²SCAN+U (U = 1 eV on V)", "program": "dft"}, "notes": ["The remaining notes are on the crystal's structure and ground state.", "r²SCAN+U can choose the wrong magnetic order, or give one to a crystal that really has none.", "A U can give moments to a compound with one d electron that really has none, as it does the metal SrVO₃, and VO₂, whose ions really pair."], "caution": "Some of these results are doubtful; see the notes after them.", "structure": {"cell": {"a": 4.03, "c": 20.74}, "sites": [["Ba", "2a", 0, 0, 0], ["Ba", "4e", 0, 0, 0.1796], ["V", "4e", 0, 0, 0.4054], ["O", "2b", 0, 0, 0.5], ["O", "4e", 0, 0, 0.3169], ["O", "8g", 0, 0.5, 0.0938]], "relaxed_in": "r²SCAN+U (U = 1 eV on V)", "starting_structure": "a calculated one from the Open Quantum Materials Database"}, "ground_state": {"method": "r²SCAN+U", "program": "dft", "energy_above_hull_meV_per_atom": 52, "magnetic_order": "antiferromagnetic"}, "notes_on_the_results": {"notes": ["Those differ slightly, which adds to the error of any difference between the runs, and can by itself fail a check.", "No barrier is given for O by vacancies, since in the vacancy's supercell, atoms over 4.5 Å from the vacancy ended with their orbitals filled otherwise than in the perfect crystal. The search ran in the learned potential PET-OMat, in a supercell of 48 atoms that repeats every 8.1 Å, with the crystal's lattice held. The vacancy is made by removing O²⁻, against a uniform background charge. The lattice is r²SCAN+U's, and HSE06's own could give another barrier. r²SCAN+U by the DFT code ran first, and put the saddle that seems to limit the path at 0.82 eV above one form of the vacancy, which needn't be the lowest in r²SCAN+U, with no correction for the cell's size. That isn't HSE06's value. In PET-OMat the perfect supercell is slightly unstable: relaxed from small random shifts, its atoms end up to 0.10 Å from their sites, and its energy falls by 1.5 meV per atom, or 0.07 eV in all. The hops are those of the distorted supercell, with one of each kind standing for the rest. As the potential relaxes it in this supercell, without DFT, the vacancy is lowest at O1. It is 0.37 eV higher at O3 and 0.61 eV higher at O2. In HSE06, O1 is the lowest, and O3 is 0.20 eV higher and O2 is 0.68 eV higher. Energies are counted from the vacancy's lowest form, and the potential's values, in the same supercell, are in brackets. Those values and all of the potential's other figures below come from structures that the potential relaxed and DFT didn't. The vacancy's hop calculated in HSE06 is one from O3 to O2, of 2.74 Å in the bc plane, with its saddle at 0.71 eV (1.03). The potential's own energies, on structures that it relaxed and DFT didn't, give 1.03 eV in this supercell. Taken as they stand, DFT's give a path in the ab plane at 0.71 eV. That figure fails a check, so it may be far off, and doesn't count as a value. The potential's own figures are also in doubt, since the vacancy's forms shift against each other by 0.35 eV between supercells of 48 and 288 atoms. Within one search, any second potential only recalculates the energies, with no atom moved, and its figures aren't given here.", "The remaining notes are on the crystal's structure and ground state.", "The lowest calculated mixture of competing phases rests on the fitted energy of V, with which that metal's compounds are usually off by 0.1 eV for each of its atoms, and seldom by over 0.3. Alloys and other metal-rich compounds of V are left out in r²SCAN+U, and one of them might lower the mixture."]}, "run_times": {"this_calculation": ["HSE06 single point, 24 runs (9 k-points, spin-polarised): from 13 s (24 atoms) to 6.0 min (47 atoms, charged cell) on 16 vCPUs, summing to 79 min.", "r²SCAN+U single point (24 atoms, 9 k-points, spin-polarised): 11 s on 4 vCPUs (AMD EPYC).", "r²SCAN+U single point, 15 runs (47 atoms, 9 k-points, spin-polarised, charged cell): 30 s to 1.7 min each on 16 vCPUs (AMD EPYC), summing to 15 min.", "The learned potential PET-OMat, relaxations and nudged elastic bands for a vacancy's hops, then single points of the smaller cell in MACE-MPA-0 (47 atoms, at least 9 paths, minima and saddles relaxed again with 287 atoms): 22 min on 16 vCPUs (AMD EPYC).", "The learned potential PET-OMat, finite-difference Hessian to precondition DFT's steps, 4 runs (47 atoms): 23 to 26 s each on 4 vCPUs (AMD EPYC), summing to 99 s.", "r²SCAN+U single point, 22 runs (47 atoms, 9 k-points, spin-polarised, charged cell): 81 s to 10 min each on 16 vCPUs, summing to 98 min.", "Together these used 57 vCPU-hours."]}}